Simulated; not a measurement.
{"formula": "Sr3Cu2Fe2O5Se2", "space_group": "I4/mmm", "property": "infrared spectrum", "method": {"name": "r²SCAN, from the harmonic vibrations at Γ and the Born charges, with those charges from Berry phases, and with the electronic permittivity in PBEsol+U (U = 3.5 eV on Fe)", "program": "dft", "known_error": "In our tests of r²SCAN on 200 measured infrared and Raman lines of 41 crystals, half of the frequencies were within 1.6% and nine in ten within 7%, soft ones worst, but no intensity was compared with a measurement; none of those tests was on a magnet."}, "notes": ["By symmetry, the optical modes are 4A1g + 2B1g + 6Eg, seen in Raman spectra alone; 6A2u + 7Eu, seen in infrared spectra alone; and B2u, seen in neither.", "Only a few kinds of bond are examined in naming a mode's motion, so it may also stretch others.", "The magnetic order has less symmetry than the atoms, and the modes are averaged over its domains, so any splitting that it causes is left out.", "The lines are at their harmonic, transverse frequencies. Stability away from Γ wasn't calculated. Intensities are areas, averaged over directions and for a mole of the formula as it's written. A relative one has the largest as 100, and is null where symmetry forbids the line. Brackets give the direction of the field that is absorbed. Only the main shares of the kinetic energy are given.", "The remaining notes are on the crystal's structure and ground state.", "r²SCAN can choose the wrong magnetic order, or give one to a crystal that really has none."], "caution": "Some of these results are doubtful; see the notes after them.", "values": {"infrared_active_lines": 13, "strongest_line_cm-1": 276, "its_intensity_km_per_mol": 3558, "total_intensity_km_per_mol": 10553, "highest_polar_longitudinal_frequency_cm-1": 757, "lines": [{"frequency_cm-1": 52, "symmetry": "Eg", "relative_intensity": null, "raman_active": true, "kinetic_energy": "Cu 44%, Se 32%, Sr 18%"}, {"frequency_cm-1": 60, "symmetry": "Eu (⊥ c)", "relative_intensity": 1, "raman_active": false, "kinetic_energy": "Cu 45%, Sr 34%"}, {"frequency_cm-1": 75, "symmetry": "A2u (∥ c)", "relative_intensity": 4, "raman_active": false, "kinetic_energy": "Sr 34%, Se 29%, Cu 26%"}, {"frequency_cm-1": 90, "symmetry": "Eu (⊥ c)", "relative_intensity": 9, "raman_active": false, "kinetic_energy": "Sr 70%, Cu 21%"}, {"frequency_cm-1": 92, "symmetry": "Eg", "relative_intensity": null, "raman_active": true, "kinetic_energy": "Sr 44%, Cu 29%, Fe 15%"}, {"frequency_cm-1": 102, "symmetry": "B1g", "relative_intensity": null, "raman_active": true, "kinetic_energy": "Cu 100%"}, {"frequency_cm-1": 130, "symmetry": "A1g", "relative_intensity": null, "raman_active": true, "kinetic_energy": "Sr 70%, Se 17%"}, {"frequency_cm-1": 130, "symmetry": "A2u (∥ c)", "relative_intensity": 7, "raman_active": false, "kinetic_energy": "Sr 38%, Cu 26%, Fe 18%"}, {"frequency_cm-1": 133, "symmetry": "Eu (⊥ c)", "relative_intensity": 2, "raman_active": false, "kinetic_energy": "Se 62%, Cu 17%"}, {"frequency_cm-1": 165, "symmetry": "Eg", "relative_intensity": null, "raman_active": true, "kinetic_energy": "Se 48%, Fe 24%, Cu 23%"}, {"frequency_cm-1": 167, "symmetry": "Eu (⊥ c)", "relative_intensity": 13, "raman_active": false, "kinetic_energy": "Sr 51%, Fe 25%, O 18%"}, {"frequency_cm-1": 167, "symmetry": "A2u (∥ c)", "relative_intensity": 2, "raman_active": false, "kinetic_energy": "Se 41%, Cu 30%, Sr 15%"}, {"frequency_cm-1": 182, "symmetry": "Eg", "relative_intensity": null, "raman_active": true, "kinetic_energy": "Fe 39%, Sr 33%, Se 19%"}, {"frequency_cm-1": 182, "symmetry": "A2u (∥ c)", "relative_intensity": 3, "raman_active": false, "kinetic_energy": "Sr 75%, Fe 19%"}, {"frequency_cm-1": 187, "symmetry": "A1g", "relative_intensity": null, "raman_active": true, "kinetic_energy": "Se 83%"}, {"frequency_cm-1": 233, "symmetry": "B2u", "relative_intensity": null, "raman_active": false, "kinetic_energy": "O 100%"}, {"frequency_cm-1": 242, "symmetry": "Eu (⊥ c)", "relative_intensity": 41, "raman_active": false, "kinetic_energy": "O 71%, Fe 27%"}, {"frequency_cm-1": 245, "symmetry": "B1g", "relative_intensity": null, "raman_active": true, "kinetic_energy": "O 100%"}, {"frequency_cm-1": 266, "symmetry": "A1g", "relative_intensity": null, "raman_active": true, "kinetic_energy": "Fe 66%, O 20%"}, {"frequency_cm-1": 275, "symmetry": "Eg", "relative_intensity": null, "raman_active": true, "kinetic_energy": "O 79%, Fe 17%", "motion": "stretches Fe–O"}, {"frequency_cm-1": 276, "symmetry": "Eu (⊥ c)", "relative_intensity": 100, "raman_active": false, "kinetic_energy": "O 85%"}, {"frequency_cm-1": 359, "symmetry": "A2u (∥ c)", "relative_intensity": 45, "raman_active": false, "kinetic_energy": "O 76%, Fe 20%"}, {"frequency_cm-1": 457, "symmetry": "A1g", "relative_intensity": null, "raman_active": true, "kinetic_energy": "O 68%, Fe 29%"}, {"frequency_cm-1": 504, "symmetry": "Eg", "relative_intensity": null, "raman_active": true, "kinetic_energy": "O 98%", "motion": "stretches Fe–O"}, {"frequency_cm-1": 509, "symmetry": "Eu (⊥ c)", "relative_intensity": 47, "raman_active": false, "kinetic_energy": "O 98%", "motion": "stretches Fe–O"}, {"frequency_cm-1": 737, "symmetry": "A2u (∥ c)", "relative_intensity": 23, "raman_active": false, "kinetic_energy": "O 93%", "motion": "stretches Fe–O"}]}, "structure": {"cell": {"a": 3.943, "c": 27.14}, "sites": [["Sr", "2a", 0, 0, 0], ["Sr", "4e", 0, 0, 0.1367], ["Cu", "4d", 0, 0.5, 0.25], ["Fe", "4e", 0, 0, 0.4311], ["O", "2b", 0, 0, 0.5], ["O", "8g", 0, 0.5, 0.0783], ["Se", "4e", 0, 0, 0.3064]], "relaxed_in": "r²SCAN", "starting_structure": "a calculated one from the Materials Project"}, "ground_state": {"method": "r²SCAN", "program": "dft", "energy_above_hull_meV_per_atom": 0, "magnetic_order": "antiferromagnetic"}, "notes_on_the_results": {"notes": ["HSE06 gave no electronic permittivity. The response to a field didn't converge with the k-points of our usual mesh, and no finer one was run. So PBEsol stood in for HSE06, with a U of 3.5 eV on Fe. In our tests PBEsol+U's value was 8 to 34% above HSE06's in seven magnets, and 81% in one with a narrow gap, so it doesn't compare well with another crystal's in HSE06.", "The Born charges, as means over directions and each element's atoms, are 2.65 for Sr, 0.83 for Cu, 4.14 for Fe, −2.75 for O and −2.08 for Se. A line's dipole needn't follow from the mean Born charges, since their principal values run from −4.07 to −1.64 for O.", "The remaining notes are on the crystal's structure and ground state.", "Without a U, the gap in r²SCAN of a compound with moments on an open d shell can be several times too narrow."]}, "run_times": {"this_property": ["r²SCAN finite-difference Γ-point phonons with their ground state (28 atoms, 100 k-points, spin-polarised): 42 min on 16 vCPUs (AMD EPYC).", "r²SCAN single point with Berry-phase polarisation, 19 runs (28 atoms, 7×7×7 k-mesh, spin-polarised): 6.2 to 18 min each on 32 vCPUs (AMD EPYC), summing to 3.3 h.", "HSE06 single point (28 atoms, 20 k-points, spin-polarised): 84 s on 16 vCPUs (AMD EPYC).", "HSE06 DFPT permittivity and Born charges with their ground state (28 atoms, 20 k-points, spin-polarised): 42 min on 32 vCPUs (AMD EPYC).", "PBEsol+U single point (28 atoms, 20 k-points, spin-polarised): 26 s on 4 vCPUs (AMD EPYC).", "PBEsol+U single point (28 atoms, 100 k-points, spin-polarised): 29 s on 16 vCPUs (AMD EPYC).", "PBEsol+U single point with band energies, 2 runs (28 atoms, 100 k-points, spin-polarised): 47 s (bands at 29 k-points) and 66 s (bands at 78 k-points) on 16 vCPUs (AMD EPYC).", "PBEsol+U DFPT permittivity and Born charges with their ground state (28 atoms, 100 k-points, 384-point k-mesh for the field's response in a reduced basis, spin-polarised): 33 min on 32 vCPUs (Intel Xeon).", "Together these used 157 vCPU-hours."]}}